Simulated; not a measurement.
{"what": "Modifying a surface, as before an etch: added Br, on bare ZrN(100)", "coverage": "12 Br atoms in the cell, which is 14.3 per nm², or 3/2 for each (1×1) cell of the unreconstructed face", "series": "The coverage changes, through 1, 2, 4, 6, 8 and 12 in the cell.", "method": "Plane-wave PAW DFT in our DFT code, with a smooth cutoff centred on 570 eV, a shifted 4×4 mesh, a dipole correction, and Gaussian smearing of 0.2 eV, extrapolated to zero. Slabs and gases were relaxed in r²SCAN+rVV10. RPBE and rev-vdW-DF2 are single points on the r²SCAN+rVV10 structures and lattice, and of those only rev-vdW-DF2 has dispersion. The cell keeps the untreated lattice, so a modified layer can be strained. Energies have no zero-point, thermal or spin–orbit terms, and none is a barrier. Each slab's energy had a search for lower electronic states, spin-polarised ones included. Each gas is the lowest of a few shapes, in each functional's own lowest spin, which needn't be the measured ground state.", "starting_surface": "Zr₃₂N₃₂, over 83.8 Å². The slab was cut from the bulk crystal, with 4 atomic layers. The lowest 2 are held at the bulk's places.", "search": "Basin hopping with short anneals, on the learned potentials PET-MAD-XS and PET-MAD-S (1.6), which have no spin, tried 15,115 structures, with the added atoms on the surface, in its bonds and beneath it. From the lowest, 200 more were tried on another learned potential. The lowest structures on like materials and with other added elements were also tried here, first on a learned potential. The surface's own atoms could move, but none was added or lost. A structure didn't count if a molecule had come off, if two like added atoms had bonded, if one lay among the held atoms, or if it stood over 6 Å above the starting top. DFT calculated 20 of them and relaxed 2, with PET-MAD-S choosing the optimiser's steps. DFT ranked them without spin, apart from the few that had a search for lower states, and then tried 19 of the others again with spin. The lowest in this cell needn't be the real surface's form, nor one that it can reach.", "known_errors": "This surface's values haven't been checked against measurements. On elemental metals, r²SCAN+rVV10 overbound 14 measured adatoms by a mean 12% of their bonds (0.41 eV), and RPBE erred by 5%. Against nine measured enthalpies of reactions among main-group gases, the bare electronic energies were off by a mean 2% (0.16 eV) in r²SCAN+rVV10, 8% in RPBE, 5% in rev-vdW-DF2 and 2% in HSE06. Against four of tungsten's fluorides, which also lack spin–orbit coupling, r²SCAN+rVV10 overbound by a mean 7% (0.9 eV). Removal energies haven't been checked against measurements, and aren't etch rates. They can jump by several eV between coverages, with how well the hole heals. Of about 1,600 whose remaining atoms another calculation also reached, a fifth were over 10% lower with the rest in its lowest known form. RPBE's removal energies can be far below the others'. In one test each on Si, TiN and HfO₂, relaxing the slabs in RPBE at its own volume raised them by 1, 5 and 19% (up to 0.65 eV), which closed under a fifth of that difference. A second search, twice as hard and from another seed, ended over 0.05 eV a cell above or below the first in 3 of 78 plain overlayers, and in 33 of 76 rebuilt layers. Those 33 differed by a median 3% of the mean reaction energy (0.04 eV), and four by over 10%. On the same structures and one k-point, VASP differed from our DFT code by a mean 0.7% in both 173 reaction energies (0.01 eV) and 100 removal energies (0.03 eV). Lower structures can still have been missed. A rebuilt layer's shift of levels depends on the structure that its search ended in, which all the methods share. In 76 such layers a second search moved it by a mean 22% (0.24 eV) in r²SCAN+rVV10, and by up to 2 eV, with a change of sign. It moved 78 plain overlayers' shifts by a mean 4%, and seven of those by 0.05 to 0.5 eV.", "doubts": ["Some of these results are doubtful; see the notes after them."], "lowest_structure_in_r²SCAN+rVV10": "Back bonds broken in the cell: 28. Added atoms that lie beneath a neighbour: 0. Atoms other than H, N, O, S and halogens that lie over 1.2 Å from the starting places that they best match: 4 Zr (up to 4.5 Å; 4 lifted by over 1.5 Å, and at most 3.8). New bonds among the surface's own atoms: 4 Zr–N.", "reaction_energies_eV (negative is downhill)": [{"reaction": "1/2 Br₂(g) → Br(surface)", "mean_from_the_starting_surface": {"r²SCAN+rVV10": -2.03, "RPBE": -1.43, "rev-vdW-DF2": -1.69}, "methods_on_its_sign": "they agree", "mean_from_8_to_12_in_the_cell": {"r²SCAN+rVV10": -1.19, "RPBE": -1.11, "rev-vdW-DF2": -0.81}}, {"reaction": "Br(g) → Br(surface)", "mean_from_the_starting_surface": {"r²SCAN+rVV10": -3.2, "RPBE": -2.54, "rev-vdW-DF2": -2.93}, "methods_on_its_sign": "they agree"}, {"reaction": "HBr(g) → Br(surface) + 1/2 H₂(g)", "mean_from_the_starting_surface": {"r²SCAN+rVV10": -1.51, "RPBE": -0.95, "rev-vdW-DF2": -1.25}, "methods_on_its_sign": "they agree"}], "taking_off_an_atom": {"about": "The energy to take one atom of the surface into the gas, alone or with ligands from within 5 Å. PET-MAD-S ranked up to 12 unlike atoms that have enough within that reach, mostly with only their own and the nearest others, and DFT relaxed what the easiest of those left behind. That had no further search, so each value is an upper bound on its reaction's energy in this cell. A lone atom was taken from a modified site. Bonds and moves are net changes, since a like atom can drop into the hole. Only these products were tried.", "from_this_surface": [{"leaves_as": "Zr(g)", "its_unpaired_electrons_in_r²SCAN+rVV10": 4, "energy_eV": {"r²SCAN+rVV10": 14.44, "RPBE": 12.87, "rev-vdW-DF2": 14.3}, "methods_on_the_sign": "they agree", "bonds_cut": {"Zr–N": 2, "Zr–Br": 4}, "net_bonds_gained_by_the_rest": {"Br–Br": 2, "Zr–Br": -1}, "atoms_tried": 1, "largest_move_of_the_rest_Å": 2.67, "doubts": ["Some of these results are doubtful; see the notes after them."], "notes_on_the_results": {"doubts": ["In r²SCAN+rVV10 the program warned of: density in vacuum.", "In RPBE the program warned of: density in vacuum.", "In rev-vdW-DF2 the program warned of: density in vacuum."]}}, {"leaves_as": "ZrBr₄(g)", "its_unpaired_electrons_in_r²SCAN+rVV10": 0, "energy_eV": {"r²SCAN+rVV10": 6.25, "RPBE": 2.97, "rev-vdW-DF2": 5.7}, "methods_on_the_sign": "they agree", "bonds_cut": {"Zr–N": 2, "Zr–Br": 4}, "its_ligands": "It had 4 of its 4 ligands already.", "atoms_tried": 1, "largest_move_of_the_rest_Å": 0.57, "doubts": ["Some of these results are doubtful; see the notes after them."], "notes_on_the_results": {"doubts": ["In r²SCAN+rVV10 the program warned of: density in vacuum.", "In RPBE the program warned of: density in vacuum.", "In rev-vdW-DF2 the program warned of: density in vacuum."]}}], "from_the_starting_surface": [{"leaves_as": "Zr(g)", "its_unpaired_electrons_in_r²SCAN+rVV10": 4, "energy_eV": {"r²SCAN+rVV10": 8.88, "RPBE": 8.31, "rev-vdW-DF2": 9.48}, "methods_on_the_sign": "they agree", "bonds_cut": {"Zr–N": 5}, "atoms_tried": 1, "largest_move_of_the_rest_Å": 0.18}]}, "the_modified_layer": {"about": "All in r²SCAN+rVV10, as means over each group. For the surface's own atoms, two numbers are the values before and after the modification. Bonds are judged by distance. A back bond joins two of the starting surface's atoms, other than H and terminal groups, and counts as broken once it's 25% longer or another atom has gone into it. ICOHP (more negative for a stronger covalent bond, and not a bond energy) and the bond order ICOBI come from our DFT code's own, still provisional projection, and compare only between bonds of the same elements. Bader's charges are left out where their basins are in doubt. Löwdin's depend on the projection, and show only trends.", "added_atoms": [{"atoms": "8 Br, bonded to 2 Zr", "height_over_those_Å": 1.17, "Bader_charge_e": -0.62, "Löwdin_charge_e": -0.27, "Br–Zr": {"length_Å": 2.763, "ICOHP_eV": -2.69, "ICOBI": 0.5}}, {"atoms": "4 Br, bonded to 3 Zr", "height_over_those_Å": 0.87, "Bader_charge_e": -0.71, "Löwdin_charge_e": -0.27, "Br–Zr": {"length_Å": 2.837, "range_Å": [2.79, 2.86], "ICOHP_eV": -2.23, "ICOBI": 0.33}}], "lowest_and_highest_added_atom_over_the_starting_top_Å": [0.45, 5.73], "mean_distance_to_the_nearest_like_added_atom_Å": {"Br": 3.5}, "the_surface's_atoms": [{"atoms": "4 Zr, bonded to 1 Br of the added atoms", "rise_Å": -0.04, "Bader_charge_e": [1.91, 2.08], "change_of_Löwdin_charge_e": 0.15, "back_bonds_an_atom": {"before": 6.0, "kept": 5.0, "broken": 1.0}, "kept_back_bonds": {"to": "N", "length_Å": [2.288, 2.28], "ICOHP_eV": [-3.19, -3.54], "ICOBI": [0.429, 0.54]}}, {"atoms": "4 Zr, bonded to 2 Br of the added atoms", "rise_Å": 0.71, "Bader_charge_e": [1.99, 2.32], "change_of_Löwdin_charge_e": 0.23, "back_bonds_an_atom": {"before": 5.0, "kept": 3.0, "broken": 2.0}, "kept_back_bonds": {"to": "N", "length_Å": [2.293, 2.024], "ICOHP_eV": [-3.58, -6.37], "ICOBI": [0.555, 0.988]}}, {"atoms": "4 lifted Zr, bonded to 4 Br of the added atoms", "rise_Å": 3.84, "Bader_charge_e": [1.99, 2.32], "change_of_Löwdin_charge_e": 0.22, "back_bonds_an_atom": {"before": 5.0, "kept": 1.0, "broken": 4.0, "new": {"N": 1.0}}, "kept_back_bonds": {"to": "N", "length_Å": [2.293, 2.053], "ICOHP_eV": [-3.58, -5.85], "ICOBI": [0.555, 0.943]}}], "broken_back_bonds_in_the_cell": 28}, "levels_eV": {"work_function_before_and_after": {"r²SCAN+rVV10": [2.29, 5.24], "RPBE": [2.13, 5.08], "rev-vdW-DF2": [2.72, 5.36]}, "its_change": {"r²SCAN+rVV10": 2.95, "RPBE": 2.95, "rev-vdW-DF2": 2.64}}, "other_structures": {"others_that_r²SCAN+rVV10_relaxed_to_within_0.01_to_0.2_eV_a_cell": 0}, "structure": {"about": "Relaxed in r²SCAN+rVV10, in Cartesian Å, and without its 32 deepest atoms.", "cell": [[9.154, 0.0, 0.0], [0.0, 9.154, 0.0], [0.0, 0.0, 26.0]], "added": ["Br 5.01 0.48 14.65", "Br 0.43 5.06 14.65", "Br 8.67 8.72 14.65", "Br 4.09 4.14 14.65", "Br 7.26 2.72 12.91", "Br 2.68 7.30 12.91", "Br 1.86 1.90 12.91", "Br 6.44 6.48 12.91", "Br 0.39 2.22 9.37", "Br 4.97 6.79 9.37", "Br 6.94 4.19 9.37", "Br 2.36 8.77 9.37"], "others": ["Zr 6.84 0.03 12.61", "Zr 4.55 2.32 12.61", "Zr 2.26 4.61 12.61", "Zr 9.13 6.89 12.61", "N 8.39 8.45 11.48", "N 5.29 0.77 11.48", "N 3.81 3.87 11.48", "N 0.71 5.34 11.48", "Zr 0.43 5.07 9.48", "Zr 5.01 0.49 9.48", "Zr 4.08 4.14 9.48", "Zr 8.66 8.72 9.48", "N 2.29 4.69 8.77", "N 4.47 2.29 8.77", "N 6.87 0.11 8.77", "N 9.04 6.86 8.77", "Zr 9.13 6.87 6.69", "Zr 6.86 0.02 6.69", "Zr 4.56 2.29 6.69", "Zr 2.29 4.60 6.69", "N 0.00 9.15 6.63", "N 4.58 4.57 6.63", "N 0.00 4.58 6.63", "N 4.58 9.15 6.63", "Zr 6.87 4.56 6.53", "Zr 0.02 2.28 6.53", "Zr 2.29 9.13 6.53", "Zr 4.60 6.86 6.53", "N 2.29 6.87 6.50", "N 2.29 2.29 6.50", "N 6.87 2.29 6.50", "N 6.86 6.86 6.50"]}, "notes_on_the_results": {"doubts": ["In r²SCAN+rVV10 the program warned of: density in vacuum.", "In RPBE the program warned of: density in vacuum.", "In rev-vdW-DF2 the program warned of: density in vacuum."]}, "run_times": ["r²SCAN+rVV10 relaxation of the starting surface in our DFT code, with other functionals' single points (64 atoms): 1,320 s on 16 vCPUs (AMD EPYC).", "r²SCAN+rVV10 relaxations of a gas in our DFT code, with other functionals' single points, 6 runs (1 to 5 atoms): 29 to 625 s each on 8 vCPUs (AMD EPYC, Intel Xeon).", "relaxations with the treatment undone, on the learned potential PET-MAD-S (1.6): 14 s on 32 vCPUs (Intel Xeon).", "r²SCAN+rVV10 relaxations of the surfaces that products leave behind, in our DFT code, with other functionals' single points, 2 runs (63 to 75 atoms): 654 to 1,669 s each on 32 vCPUs (AMD EPYC, Intel Xeon).", "basin hopping on the learned potentials PET-MAD-XS and PET-MAD-S (1.6), 2 runs (76 atoms): 1,324 to 1,445 s each on 16 vCPUs (AMD EPYC, Intel Xeon).", "random changes to structures, with no calculation: 5 s on 4 vCPUs (Intel Xeon).", "relaxations with a learned potential, and not DFT, 5 runs (76 atoms): 1 to 8 s each on one shared H100.", "r²SCAN+rVV10 relaxations of a coverage's candidates in our DFT code, with other functionals' single points, 2 runs (76 atoms): 2,725 to 2,864 s each on 32 vCPUs (AMD EPYC, Intel Xeon 6975P-C)."]}